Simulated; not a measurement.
{"formula": "MnSO4", "space_group": "Cmcm", "property": "relaxed structure and ground state", "method": {"name": "r²SCAN+D3", "program": "dft", "in_general": "The crystal is relaxed with density functional theory in a plane-wave PAW code, using r²SCAN+D3, with spin. That is r²SCAN, a meta-GGA functional, with the D3(BJ) correction for dispersion forces. DFT starts from a learned potential's guess (PET-MAD or PET-OMat) where that lies near the starting structure, and from the starting structure too where the guess goes far. A few collinear magnetic orders are tried wherever a moment survives, and the relaxation keeps the starting symmetry unless such an order lowers it. All this is at 0 K, for perfectly ordered crystals, without zero-point energy, spin–orbit coupling or a Hubbard U. D3 adds an attraction between pairs of atoms, whose strength goes by their elements and their numbers of neighbours. It is used with Becke–Johnson damping and without its three-body term. D4 has one, but its pair terms differ too, since they depend on charges and have other fitted numbers. In the binding between layers, chains or molecules, that difference outweighed the triples in about half of 38 crystals that we compared. For some elements the pairs' strength can change abruptly with the number of neighbours, which put steps of up to 75 meV per atom in the energies of their measured crystals as we scaled the cells. Such steps turned up with Cr, Mn, Fe, Co, Ni, Ge, Mo, Tc, Ru, Pd, In, Sn, W, Re, Tl and Pb, though seldom with some of them."}, "notes": ["The dispersion term of r²SCAN+D3 can change abruptly with an atom's number of neighbours. As we scaled measured crystals' cells, this put steps of up to 75 meV per atom in the energies of some with Mn. We didn't check this crystal or its elements' references for such a step. One could make its cell and energy wrong."], "caution": "Some of these results are doubtful; see the notes after them.", "values": {"volume_Å3_per_atom": 11.84, "density_g_per_cm3": 3.53, "formation_energy_eV_per_atom": -1.768, "band_gap_eV": 3.66, "least_direct_gap_eV": 3.71, "magnetic_order": "antiferromagnetic", "net_spin_moment_μB_per_formula_unit": 0.0, "largest_atomic_spin_moment_μB": 4.19}, "structure": {"cell": {"a": 5.284, "b": 8.007, "c": 6.718}, "sites": [["Mn", "4a", 0, 0, 0], ["S", "4c", 0, 0.3552, 0.25], ["O", "8f", 0, 0.2552, 0.0681], ["O", "8g", 0.2303, 0.4647, 0.25]], "relaxed_in": "r²SCAN+D3", "starting_structure": "a measured one from the Crystallography Open Database", "before_relaxation": {"space_group": "Cmcm", "cell": {"a": 5.267, "b": 8.046, "c": 6.848}, "sites": [["Mn", "4a", 0, 0, 0], ["S", "4c", 0, 0.35, 0.25], ["O", "8f", 0, 0.25, 0.058], ["O", "8g", 0.25, 0.469, 0.25]]}}, "measured": ["Measured at an unlisted temperature: a = 5.267 Å, b = 8.046 Å and c = 6.848 Å (Neues Jahrbuch für Mineralogie. Monatshefte, page 210, 1958; COD 1538523). The relaxed volume is 2.1% smaller. In the measured cell, the relaxed fractional coordinates put every atom within 0.11 Å of its measured place. One S atom's 4 nearest O in the measured crystal lie at a mean of 1.58 Å, and in the relaxed one the same atoms lie at a mean of 1.48 Å. Either the calculation or the measurement may be at fault, since published coordinates are often much less sure than the cell."], "notes_on_the_results": {"notes": ["Relaxed MnSO₄: space group Cmcm, 12 atoms in the primitive cell, 11.84 Å³ per atom, 3.53 g/cm³", "Neighbours: Mn has 6 O (2 at 2.09 and 4 at 2.22 Å) [MnO₆ octahedron, angles 80 to 100°]. S has 4 O (2 at 1.46 and 2 at 1.50 Å). O1 has 1 S at 1.46 Å and 1 Mn at 2.09 Å (S–O–Mn 136°). O2 has 1 S at 1.50 Å and 2 Mn at 2.22 Å. The shortest Mn–Mn distance is 3.36 Å.", "Formation energy: −1.768 eV per atom, from antiferromagnetic δ-Mn (space group Im-3m, not its usual form), orthorhombic S₈ (space group Fddd) and O₂ molecules.", "D3's coefficients for Mn aren't steady in this crystal. As its lengths go from 85% to 102%, their change moves D3's energy by 27 meV per atom, by the program s-dftd3. In our tests of HSE06+D3, crystals in which it moved by over 8 meV per atom typically came out 2% larger in volume than in r²SCAN+rVV10, and others 3% smaller. So this cell and its energy may be false.", "Magnetism: antiferromagnetic, with no net moment. Spins are opposed in all of the Mn–Mn pairs at 3.36 Å and in none at 4.80 Å. The spins form alternating (001) layers, 3.4 Å apart. The moments within atomic spheres, whose radii are about 0.4 of each atom's shortest bond and so grow with it, are Mn ±4.19 μB.", "This is the lowest state found from nine collinear starts. On the structure relaxed from parallel spins, rougher runs with fewer k-points give the states these energies in meV per Mn, by the share of Mn–Mn pairs that are opposed: this order (all at 3.37 Å and none at 4.79 Å), −10.1; all at 3.37 Å and half at 4.79 Å, −8.7; half at 3.37 Å and half at 4.79 Å, −7.7; none at 3.37 Å and all at 4.79 Å, −7.1; parallel, 0. With each relaxed and with the full k-points, this state lies 10.3 meV per Mn below parallel spins. In the rougher runs, another order has nearly this one's energy, and a gap in r²SCAN+D3 that is about 0.5 eV narrower. The list leaves out further states, from −6.5 up.", "Band gap (r²SCAN+D3): 3.66 eV, indirect, from the zone-boundary point k = (0.5, 0.5, 0.5) to the zone-boundary point k = (0, 1, 0.5). The least direct gap is 3.71 eV, at the zone-boundary point k = (0, 1, 0.5). Here k is in the reciprocal axes of the conventional cell."], "on_the_method": {"caveats": ["D3's coefficients for Mn aren't steady in this crystal. As its lengths go from 85% to 102%, their change moves D3's energy by 27 meV per atom, by the program s-dftd3. In our tests of HSE06+D3, crystals in which it moved by over 8 meV per atom typically came out 2% larger in volume than in r²SCAN+rVV10, and others 3% smaller. So this cell and its energy may be false.", "D3's coefficients change steeply with this crystal's size, which may have given it a false cell, energy, modulus or magnetic order."]}}, "run_times": {"this_calculation": ["r²SCAN+D3 single point, 13 runs (spin-polarised): from 6 s (12 atoms, 48 k-points, light settings) to 16 s (12 atoms, 288 k-points) on 4 vCPUs (AMD EPYC), summing to 2.0 min.", "r²SCAN+D3 single point (12 atoms, 288 k-points, spin-polarised): 8 s on 16 vCPUs (Intel Xeon).", "r²SCAN+D3 relaxation (12 atoms, 60 k-points, spin-polarised, 6 steps): 13 s on 4 vCPUs (AMD EPYC).", "r²SCAN+D3 relaxation (12 atoms, 288 k-points, spin-polarised, 6 steps): 19 s on 16 vCPUs (AMD EPYC).", "r²SCAN+D3 single point with band energies, 3 runs (12 atoms, 288 k-points, spin-polarised): from 8 s (bands at 46 k-points) to 14 s (bands at 134 k-points) on 16 vCPUs (AMD EPYC), summing to 30 s.", "s-dftd3, D3 dispersion energies at several volumes (12 atoms): 1 s on 4 vCPUs (AMD EPYC).", "Together these used 24 vCPU-minutes."]}}